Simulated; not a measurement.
{"formula": "CaGa6", "space_group": "P4/mmm", "property": "relaxed structure and formation energy", "method": {"name": "r²SCAN", "program": "dft", "known_error": "On alloys and other crystals with few anions or none in our tests, it missed measured formation enthalpies by 0.05 eV per atom and volumes by 1.5% on average. Its competing phases and elements may have used any of our builds. Put on one zero, their energies agreed within 0.13 meV per atom in nine of ten, but about one magnetic run in fifty ended in another state."}, "notes": ["A learned potential took the relaxation's first steps, and DFT finished it. No distortion of lower symmetry was looked for, except any that an order of spins or orbitals brings, so the crystal may be unstable against one.", "The hull is built from a list of measured and predicted phases of these elements, in the same method. Most of those were relaxed by a learned potential and then loosely by DFT, which in a few left the potential's cell as it was.", "The states at the Fermi level are averaged over about 0.1 eV.", "A label such as Ga1 counts that element's sites, in the structure's order.", "The formation energy is relative to fcc Ca and α-Ga.", "Our list of phases has no other structure of this formula, so none was compared."], "structure": {"cell": {"a": 4.263, "c": 7.665}, "sites": [["Ca", "1a", 0, 0, 0], ["Ga", "2h", 0.5, 0.5, 0.1598], ["Ga", "4i", 0, 0.5, 0.3402]], "relaxed_in": "r²SCAN", "before_relaxation": {"source": "a guess, made by putting other elements into another crystal's structure, and relaxing or resizing it with learned potentials", "space_group": "P4/mmm", "cell": {"a": 4.271, "c": 7.638}, "sites": [["Ca", "1a", 0, 0, 0], ["Ga", "2h", 0.5, 0.5, 0.1604], ["Ga", "4i", 0, 0.5, 0.3406]]}}, "values": {"formation_energy_eV_per_atom": -0.287, "energy_above_hull_meV_per_atom": 14, "cohesive_energy_eV_per_atom": 3.02, "band_gap_eV": 0.0, "states_at_fermi_level_per_eV_per_atom": 0.27, "unenhanced_sommerfeld_coefficient_mJ_per_K2_per_mol_of_atoms": 0.64, "density_g_per_cm3": 5.46, "volume_Å3_per_atom": 19.9, "magnetic_order": "none", "dimensions_of_bonding": 3, "is_polar": false, "nearest_neighbours_Å": {"Ga–Ga": 2.45, "Ca–Ga": 3.25}, "neighbours": {"Ca": "16 Ga (8 at 3.25 and 8 at 3.37 Å)", "Ga1": "5 Ga (1 at 2.45 and 4 at 2.54 Å) and 4 Ca at 3.25 Å", "Ga2": "7 Ga (1 at 2.45, 2 at 2.54 and 4 at 3.01 Å) and 2 Ca at 3.37 Å"}, "lowest_mixture_of_other_formulas": [{"formula": "CaGa4", "space_group": "I4/mmm", "share_of_atoms": 0.714, "formation_energy_eV_per_atom": -0.422, "structure_is_from": "the Materials Project"}, {"formula": "Ga", "share_of_atoms": 0.286}], "energy_above_that_mixture_meV_per_atom": 14}, "notes_on_the_results": {"notes": ["No moments survive from a start with parallel spins."]}, "run_times": {"relaxation_and_ground_state": ["The learned potential PET-MAD, first guess at the structure, which DFT may not use (7 atoms): 22 s on 4 vCPUs (AMD EPYC).", "r²SCAN single point, 4 runs (7 atoms): from 7 s (216 k-points, spin-polarised, light settings) to 11 s (640 k-points) on 4 vCPUs (AMD EPYC), summing to 33 s.", "r²SCAN relaxation (7 atoms, 294 k-points, 4 steps): 12 s on 4 vCPUs (AMD EPYC).", "r²SCAN single point with band energies (7 atoms, 405 k-points, bands at 165 k-points): 13 s on 4 vCPUs (AMD EPYC).", "Together these used 5.3 vCPU-minutes."]}}